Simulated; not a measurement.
{"formula": "MoMn2Ir", "space_group": "Imm2", "property": "magnetocrystalline anisotropy and orbital moments", "method": {"name": "r²SCAN with spin–orbit coupling, in the projected form, by second variation, summed by tetrahedra", "program": "dft", "known_error": "On 20 ferromagnetic metals in our tests, given their measured structures and orders, it had the measured easy direction for 16 and the anisotropy constant within a factor of two for 10, but another order can reverse its sign. r²SCAN has no unique form for spins that can tilt. On 60 random magnets with small cells, in the DFT code but with smearing, older PAW data and coarser k-meshes, the spin–orbit part in its multicollinear form, which we trust less, differed from the projected form's by a median of 21%, and had the other sign for 6. In the projected form, second variation came within 10% of self-consistent runs for 56 of the 58 of those that had both."}, "notes": ["With so heavy an element, second variation can be a third off a self-consistent result.", "The remaining notes are on the crystal's structure and ground state.", "r²SCAN can give a metal moments that are too large, or that the real one lacks, and can choose the wrong order.", "r²SCAN's large moments on Mn made several metals' volumes over 5% too large in our tests."], "caution": "Some of these results are doubtful; see the notes after them.", "values": {"anisotropy_constant_MJ_per_m3": 1.4, "anisotropy_energy_meV_per_magnetic_atom": 0.25, "easy_axis": "a", "hard_axis": "b", "direction_is_clear_of_the_k_point_error": true, "orbital_moments_μB": {"spins along a": {"Mo": 0.036, "Mn1": 0.039, "Mn2": 0.044, "Ir": 0.01}, "spins along c": {"Mo": 0.007, "Mn1": 0.024, "Mn2": 0.059, "Ir": -0.013}}}, "structure": {"cell": {"a": 3.493, "b": 4.009, "c": 8.102}, "sites": [["Mo", "2a", 0, 0, 0], ["Mn", "2a", 0, 0, 0.4916], ["Mn", "2b", 0, 0.5, 0.7455], ["Ir", "2b", 0, 0.5, 0.2518]], "relaxed_in": "r²SCAN", "starting_structure": "a calculated one from the Alexandria database"}, "ground_state": {"method": "r²SCAN", "program": "dft", "energy_above_hull_meV_per_atom": 131, "magnetic_order": "antiferromagnetic"}, "notes_on_the_results": {"notes": ["In the calculated order, spins are opposed in all of the Mn1–Mn2 pairs at 2.65 Å and in none at 2.87 Å. An element's sites are numbered as they come in the structure. The real crystal's pattern can be another.", "Spin–orbit coupling is added to the collinear state by second variation. In r²SCAN the spin moments within atomic spheres are Mo ±0.89, Mn1 ±3.43, Mn2 ±3.40, Ir ±0.17 μB. The magnetic atoms are taken to be those of Mn1 and Mn2.", "The easiest direction is a. Spins along c cost 0.249 meV per magnetic atom more, and along b, the hardest, 1.402. The barrier between the first two is K = 1.40 MJ/m³, to within about 0.14 from the k-points and how they are summed.", "In meV per magnetic atom, the energy along c less that along a is made of +0.241 from spin–orbit coupling in second variation with smearing, −0.020 from removing the smearing and +0.028 from the dipolar fields between the atoms (without a sample's shape). Half the change in each element's spin–orbit energy is Mo +0.083, Mn +0.190, Ir +0.041. That splits what two elements cause together equally between them, and would add up to the first part if second order were exact.", "Orbital moments are means over a site's atoms, projected on orthogonalised (Löwdin) atomic orbitals, in second variation, and positive where parallel to the atom's spin.", "The dipolar part is summed over the spin density of the run without spin–orbit coupling. It leaves out each atom's field on itself, taking an atom to be all the points that lie nearest to it. With touching spheres as the atoms, it would be +0.027 meV per magnetic atom, in place of +0.028.", "In its projected form, r²SCAN sees the spin density only along the direction that is being tested, so a tilt of the spins away from that direction has no exchange field.", "The finest k-mesh has 13,365 points. The directions' energies are summed on it by tetrahedra, which have no smearing but converge more slowly with the k-mesh. The density, the spin and orbital moments and the elements' shares have a Gaussian smearing of 0.1 eV. The PAW data and the cutoff, of 627 eV, are the defaults of the DFT code.", "The anisotropy is for 0 K, and includes the dipolar energy. We haven't tested the orbital moments against measurements. The anisotropy belongs to the distorted crystal, and can be quite different in space group I-4m2, with which the relaxation began.", "The remaining notes are on the crystal's structure and ground state.", "The crystal's relaxation began in space group I-4m2 with 4 atoms in the primitive cell, and didn't keep that symmetry."]}, "run_times": {"this_property": ["r²SCAN single point (8 atoms, 495 k-points, spin-polarised): 1.7 min on 8 vCPUs (Intel Xeon).", "NumPy and SciPy, dipolar sum over the spin density: 5 s on 8 vCPUs (Intel Xeon).", "r²SCAN single point with force-theorem magnetic anisotropy, continued from the converged state, 2 runs (8 atoms, 495 k-points, spin-polarised): 10 min (3,960-point k-mesh for the non-self-consistent bands) and 27 min (13,365-point k-mesh for the non-self-consistent bands) on 8 vCPUs (Intel Xeon).", "Together these used 5.2 vCPU-hours."]}}